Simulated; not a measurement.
{"formula": "CrTa2F12", "space_group": "P-1", "property": "band gap", "method": {"name": "HSE06, without phonons or spin–orbit coupling, but for the values that name the coupling", "program": "dft", "known_error": "In our tests on 44 magnetic insulators of 3d metals, HSE06 missed the measured gap, mostly an edge of absorption, by 0.7 eV on average, and was usually too wide."}, "notes": ["The least direct gap is taken within one spin.", "HSE06's band edges were sought on its k-mesh, at points where the ground state's bands lie at or near their edges, and where its own levels pointed to a narrower gap. So a place that symmetry doesn't fix is usually taken from those bands, and is only rough.", "Excitations within a partly filled d shell can absorb light far below this gap.", "That is with the moments along c, and is only an estimate, since a magnet's band edges may be other states in the two methods.", "Coordinates of k are in the reciprocal axes of the conventional cell.", "The remaining notes are on the crystal's structure and ground state.", "r²SCAN+U+rVV10 can choose the wrong magnetic order, or give one to a crystal that really has none."], "caution": "The crystal's structure or ground state is in some doubt; see the notes after the results.", "values": {"band_gap_eV": 3.55, "gap_type": "indirect, but nearly direct", "valence_top_at": "zone-boundary point k = (0.5, 0, 0)", "conduction_bottom_at": "zone-boundary point k = (0, 0.5, 0)", "least_direct_gap_eV": 3.56, "least_direct_gap_at": "near k = (0.46, 0.25, −0.04)", "band_gap_with_spin_orbit_eV": 3.51, "sizes_of_the_largest_moments_within_atomic_spheres_μB": {"Cr": 3.17}}, "structure": {"cell": {"a": 4.976, "b": 5.408, "c": 8.774, "alpha": 75.84, "beta": 87.84, "gamma": 63.07}, "sites": [["Cr", "1a", 0, 0, 0], ["Ta", "2i", 0.2239, 0.5175, 0.7232], ["F", "2i", 0.1891, 0.2595, 0.9237], ["F", "2i", 0.191, 0.2542, 0.2793], ["F", "2i", 0.1922, 0.2688, 0.6215], ["F", "2i", 0.2532, 0.7405, 0.8675], ["F", "2i", 0.2884, 0.746, 0.5475], ["F", "2i", 0.3514, 0.7116, 0.2144]], "relaxed_in": "r²SCAN+U+rVV10 (U = 1 eV on Cr)", "starting_structure": "a guess, made by putting other elements into another crystal's structure, and relaxing or resizing it with learned potentials"}, "ground_state": {"method": "r²SCAN+U+rVV10", "program": "dft", "energy_above_hull_meV_per_atom": 0, "band_gap_eV": 1.91, "band_gap_with_spin_orbit_eV": 1.88, "magnetic_order": "ferromagnetic", "kind_of_order_is_decided_in_this_method": false}, "notes_on_the_results": {"notes": ["Both edges belong to the majority spin.", "The gap with spin–orbit coupling is HSE06's, less the 0.04 eV that the coupling takes from the gap in r²SCAN+U+rVV10 on this structure.", "The remaining notes are on the crystal's structure and ground state.", "The lowest calculated mixture of competing phases rests on the fitted energy of Cr, with which that metal's compounds are usually off by 0.1 eV for each of its atoms, and seldom by over 0.3. Alloys and other metal-rich compounds of Cr are left out in r²SCAN+U+rVV10, and one of them might lower the mixture.", "The magnetic order is undecided, since the lowest states are too close to rank with confidence."]}, "run_times": {"this_property": ["HSE06 single point with band energies (15 atoms, 40 k-points, bands at 7 k-points, spin-polarised): 45 s on 16 vCPUs (AMD EPYC)."]}}